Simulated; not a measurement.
{"formula": "AuSb2F12", "space_group": "P-1", "property": "lattice thermal conductivity", "of": {"temperature_K": 300}, "method": {"name": "the phonons' Boltzmann equation with three-phonon, four-phonon and isotope scattering but none by spins, and wave-like tunnelling between branches, on forces from r²SCAN+rVV10", "program": "The DFT code, phono3py 4.13 and FourPhonon 1.3, with our own scripts for the force constants", "known_error": "Our test against measurement left out runs that failed such a check."}, "notes": ["The crystal is taken as perfectly ordered, and any mixing of its elements on one kind of site, as in a solid solution, would usually lower the conductivity, and greatly if their masses differ widely.", "The forces are those of the antiferromagnetic state that was calculated, at 0 K. Heat that the spins carry is left out, and so is their scattering of phonons. That scattering would lower the lattice's part, above all where the spins are disordered. In our test at 300 K, MnF₂, MnO and MnTe, and NiO and Fe₂O₃ with a U, came out at 0.7 to 1.4 times their measured conductivities, but Cr₂O₃ at 3.4 times.", "An element's sites are numbered in the order in which the structure lists them.", "Wavevectors q are in the reciprocal axes of the conventional cell.", "The values leave out spin–orbit coupling.", "The remaining notes are on the crystal's structure and ground state.", "Without a U, the gap in r²SCAN+rVV10 of a compound with moments on an open d shell can be several times too narrow.", "With spin–orbit coupling a gap in r²SCAN+rVV10 is usually too narrow, so it needn't be nearer the real one than the gap without.", "r²SCAN+rVV10 can choose the wrong magnetic order, or give one to a crystal that really has none."], "caution": "Some of these results are doubtful; see the notes after them.", "values": {"conductivity_W_per_m_K": null}, "structure": {"cell": {"a": 5.035, "b": 5.234, "c": 8.485, "alpha": 78.66, "beta": 90.27, "gamma": 72.53}, "sites": [["Au", "1a", 0, 0, 0], ["Sb", "2i", 0.2452, 0.5387, 0.7251], ["F", "2i", 0.1247, 0.2431, 0.2741], ["F", "2i", 0.1559, 0.2852, 0.6258], ["F", "2i", 0.1864, 0.3148, 0.9331], ["F", "2i", 0.3222, 0.7634, 0.8718], ["F", "2i", 0.3296, 0.7577, 0.5455], ["F", "2i", 0.379, 0.6736, 0.225]], "relaxed_in": "r²SCAN+rVV10", "starting_structure": "a guess, made by putting other elements into another crystal's structure, and relaxing or resizing it with learned potentials"}, "ground_state": {"method": "r²SCAN+rVV10", "program": "dft", "energy_above_hull_meV_per_atom": 0, "magnetic_order": "antiferromagnetic"}, "notes_on_the_results": {"notes": ["The conductivity isn't settled, since much of the heat would pass by tunnelling between modes, which this method overestimates in a crystal of weakly bound layers, chains or molecules.", "The solution itself came to 0.80 W/(m K), as a mean over directions. That and the figures below may be far off, and count as no values. The force constants were fitted to the forces in 70 randomly displaced supercells, with Born charges found by perturbation theory with PBEsol+U, on the crystal as relaxed in that, with a U of 2.5 eV on Au.", "By direction, the solution came to 0.76 W/(m K) along a, 0.95 along b and 0.72 along c, and its principal values are 0.58, 0.87 and 0.95. The lowest lies 40° from the normal to a and b. The lowest isn't settled, since much of it is tunnelling between modes, which this method overestimates across weakly bound layers or chains. The middle principal value, 0.87, may be too high, since 35% of it is tunnelling between modes, which this method overestimates across weakly bound chains or molecules.", "The heat capacity is 2.43 MJ/(m³ K). In displacements as large as classical thermal motion's, the cubic forces are 17% of the harmonic ones. The strongest bonds set that figure, which says little of a loosely held atom. Over all the modes, most of which carry little heat, the phonons' widths are on average 5.6% of their frequencies, and would be 3.6% without four-phonon scattering. Four-phonon collisions make 23% of the scattering of those that carry the heat.", "Half of the heat is carried by phonons below 33 cm⁻¹, and nine tenths below 211, in a spectrum that reaches 712 and whose widest gap runs from 543 to 610. Half is carried by free paths of over 4.3 nm, in modes that hold 1.7% of the heat capacity. Half is carried by phonons that are faster than 1.4 km/s, and half by those that live longer than 3.0 ps. These medians follow whichever modes still carry the heat, so more scattering can raise them.", "By frequency, in steps of 50 cm⁻¹ from zero, the shares of the heat are 68, 14, 4, 3, 2, 2, 1, 0 and 0%, with 5% above 450. By branch, counted from the lowest at each wavevector, the first 6 carry 26, 24, 21, 4, 2 and 2%, and the other 39 together 21%.", "These are the 8 modes with the largest shares of the heat on this mesh of 405 wavevectors, each with its number of equivalent wavevectors, its frequency, speed and lifetime, and their joint share: branch 3 at q = (0, 1/9, 0), ×2, 21 cm⁻¹, 2.7 km/s, 12 ps, 2.7%; branch 3 at q = (0, 0, 1/5), ×2, 21 cm⁻¹, 2.5 km/s, 8.9 ps, 2.0%; branch 1 at q = (1/9, 0, 0), ×2, 10 cm⁻¹, 1.7 km/s, 20 ps, 1.9%; branch 3 at q = (1/9, 0, 0), ×2, 18 cm⁻¹, 2.2 km/s, 10 ps, 1.6%; branch 1 at q = (0, 1/9, 0), ×2, 7 cm⁻¹, 1.8 km/s, 16 ps, 1.5%; branch 1 at q = (0, 0, 1/5), ×2, 12 cm⁻¹, 1.6 km/s, 16 ps, 1.5%; branch 2 at q = (0, 1/9, 0), ×2, 11 cm⁻¹, 1.6 km/s, 18 ps, 1.3%; branch 3 at q = (1/9, 1/9, 0), ×2, 21 cm⁻¹, 2.4 km/s, 6.5 ps, 1.2%. The modes nearest Γ also stand for the longer waves that the mesh misses, so their shares, and those of the lowest frequencies, depend on the mesh. The four-phonon rates are sampled at random, so the lifetime and share of a mode that is scattered mostly that way can be far off.", "It would be 29% higher without four-phonon scattering, the same with one isotope of each element, and 1% higher by relaxation times. Tunnelling between modes gives 32% of it, or 0.26 W/(m K), which is left out of the shares of the heat above. Our own correction for the longest sound waves, which phono3py's mesh samples poorly, gives 8% of the conductivity. In grains of 100 nm, whose walls scatter every phonon, it is 0.75 W/(m K), or 94% as much. That includes 0.26 W/(m K) of tunnelling, which was calculated again with the walls' scattering added to the modes' widths. Of the heat in those grains, tunnelling aside, half is carried below 36 cm⁻¹ and nine tenths below 244, and the lowest three branches carry 68%. Tunnelling isn't calculated again for the mean values without four-phonon scattering and with one isotope of each element, but is held at 0.26 W/(m K).", "By the fitted force constants, the lowest optical mode at Γ is 64 cm⁻¹, with 63% of its kinetic energy on F (21% on F2 and 18% on F5) and 30% on Au; and the lowest mode of the waves that double the cell, at q = (0, 0, 1/2), is 24 cm⁻¹, moving the atoms mostly along b, with 37% of its kinetic energy on Au, 32% on Sb and 31% on F. Under 40 cm⁻¹ the fit can be off by tens of cm⁻¹, and can hide a weak instability. A mode can be low because its atoms are heavy, so these shares needn't show which atom is held most loosely.", "At 300 K its phonons are strongly damped. Heat then also shifts their frequencies, which is left out, and can change the value by a third or more.", "A separate calculation of its harmonic spectrum, by frozen waves, found no imaginary mode at its own wavevectors.", "The remaining notes are on the crystal's structure and ground state.", "The ground state's band edges weren't searched for again with spin–orbit coupling, so its gap with that may be too wide."]}, "run_times": {"this_property": ["Drawing of randomly displaced supercells: 3 s on 4 vCPUs (AMD EPYC).", "r²SCAN+rVV10 single point, 74 runs (spin-polarised): from 25 s (90 atoms, 2×2×2 k-mesh) to 2.5 min (150 atoms, 2×2×2 k-mesh) on 16 vCPUs (AMD EPYC), summing to 72 min.", "PBEsol+U single point, 2 runs (30 atoms, 36 k-points, spin-polarised): 12 to 16 s each on 16 vCPUs (AMD EPYC).", "PBEsol+U search for the lowest filling of the orbitals (30 atoms, 8 k-points, spin-polarised, light settings): 23 s on 4 vCPUs (AMD EPYC).", "PBEsol+U relaxation, 3 runs (30 atoms, spin-polarised): from 14 s (24 k-points, 2 steps) to 46 s (36 k-points, 12 steps) on 16 vCPUs (AMD EPYC), summing to 94 s.", "PBEsol+U single point with band energies, 2 runs (30 atoms, 96 k-points, spin-polarised): 44 s (bands at 65 k-points) and 58 s (bands at 93 k-points) on 16 vCPUs (AMD EPYC).", "PBEsol+U DFPT permittivity and Born charges with their ground state (30 atoms, 36 k-points, further k-points of its own for the field's response, spin-polarised): 2.7 min on 16 vCPUs (AMD EPYC).", "phono3py and FourPhonon, phonon Boltzmann transport with three-phonon scattering and randomly sampled four-phonon processes, after a fit of force constants to given forces (15 atoms, 405 three-phonon q-points): 7.4 min on 16 vCPUs (AMD EPYC).", "Together these used 23 vCPU-hours."]}}